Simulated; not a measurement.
{"formula": "ZrMo2O8", "space_group": "P-3m1", "property": "electronic permittivity and Born charges", "method": {"name": "HSE06 perturbation theory, with the ions held, on the structure from r²SCAN+rVV10", "program": "dft", "known_error": "In our tests of HSE06 on 19 crystals without moments, the electronic permittivity was typically 2% from the measured one, and at worst 35% too low."}, "notes": ["The indices and the reflectance, at normal incidence, hold well below the gap and above the vibrations, and the polarisability is by Clausius and Mossotti's relation. A single permittivity is a mean over directions, and the single index and the reflectance follow from the mean electronic permittivity. The principal indices are listed lowest first, and the birefringence is their spread.", "Tensors have x along a and y in the plane of a and b, and a Born tensor is that of the atom at its site's listed position, with a row for each direction of the field. An element's sites are numbered in the structure's order.", "The structure's stability wasn't tested in HSE06.", "The remaining notes are on the crystal's structure and ground state.", "In a wide-gap oxide of Ti, V, Nb, Ta, Mo or W, the gap in r²SCAN+rVV10 is typically 0 to 15% below the measured edge of absorption, by our tests."], "caution": "The crystal's structure or ground state is in some doubt; see the notes after the results.", "values": {"electronic_permittivity": 3.66, "refractive_index": 1.91, "principal_refractive_indices": [1.82, 1.959, 1.959], "birefringence": 0.138, "reflectance_below_the_gap": 0.098, "electronic_polarisability_Å3_per_formula_unit": 18.8, "electronic_permittivity_tensor": [[3.84, 0, 0], [0, 3.84, 0], [0, 0, 3.31]], "born_charges_e": [{"site": "Zr", "mean": 7.37, "tensor": [[8.12, 0, 0], [0, 8.12, 0], [0, 0, 5.87]]}, {"site": "Mo", "mean": 4.75, "tensor": [[5.11, 0, 0], [0, 5.11, 0], [0, 0, 4.03]]}, {"site": "O1", "mean": -1.23, "tensor": [[-0.63, 0, 0], [0, -0.63, 0], [0, 0, -2.42]]}, {"site": "O2", "mean": -2.4, "tensor": [[-3.8, 1.65, -1.61], [1.65, -1.89, 0.93], [-1.26, 0.72, -1.51]]}]}, "structure": {"cell": {"a": 5.923, "c": 5.526}, "sites": [["Zr", "1a", 0, 0, 0], ["Mo", "2d", "1/3", "2/3", 0.3111], ["O", "2d", "1/3", "2/3", 0.6189], ["O", "6i", 0.1677, 0.8323, 0.2109]], "relaxed_in": "r²SCAN+rVV10", "starting_structure": "a calculated one from the Materials Project"}, "ground_state": {"method": "r²SCAN+rVV10", "program": "dft", "energy_above_hull_meV_per_atom": 33, "magnetic_order": "none"}, "notes_on_the_results": {"notes": ["The remaining notes are on the crystal's structure and ground state.", "The crystal lies 33 meV per atom above another structure of this formula, a measured one (COD 1540280) in space group C2/c."]}, "run_times": {"this_property": ["HSE06 single point (11 atoms, 18 k-points): 15 s on 16 vCPUs (AMD EPYC).", "HSE06 DFPT permittivity and Born charges with their ground state, 2 runs (11 atoms): 2.0 min (80 k-points) and 2.2 min (18 k-points) on 16 vCPUs (AMD EPYC).", "Together these used 72 vCPU-minutes."]}}